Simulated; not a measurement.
{"formula": "Y7Rh3", "space_group": "P6_3mc", "property": "dilute substitutional solute", "of": {"solute": "Sn"}, "method": {"name": "r²SCAN supercell, relaxed in a fixed cell and corrected for its strain", "program": "dft", "known_error": "In pure non-magnetic metals, plain r²SCAN missed 22 measured heats of solution by 0.13 eV on average and up to 0.5, 32 changes of volume by 0.6 Å³ and up to 3.8, with transition metals' the worst, and 18 bindings with a vacancy by 0.07 eV and up to 0.2, and all three heats at saturation were 0.3 to 0.7 eV too high; no compound was checked; no magnet was checked in this functional."}, "notes": ["One atom of Sn took the place of one of Rh or Y in a ferromagnetic supercell of 60 atoms that repeats every 9.8 Å, and the atoms were relaxed in the fixed cell. Each of four unlike sites was calculated.", "An element's sites are numbered in the order in which the structure lists them.", "The remaining notes are on the crystal's structure and ground state.", "A real form can lie above another if it is made at high pressure or temperature. DFT can also misrank two forms, as r²SCAN puts rutile above anatase, and hcp Co above bcc."], "caution": "The crystal's structure or ground state is in some doubt; see the notes after the results.", "values": {"replaces": "Rh", "heat_of_solution_from_its_element_eV": -1.27, "chemical_potential_of_the_replaced_atom_for_that_heat_from_its_element_eV": -1.79, "heat_of_solution_at_saturation_eV": 0.87, "change_of_volume_Å3_per_solute_atom": 15.0}, "structure": {"cell": {"a": 9.823, "c": 6.229}, "sites": [["Y", "2b", "1/3", "2/3", 0], ["Y", "6c", 0.1246, 0.8754, 0.2037], ["Y", "6c", 0.4582, 0.5418, 0.5208], ["Rh", "6c", 0.1892, 0.8108, 0.7798]], "relaxed_in": "r²SCAN", "starting_structure": "a calculated one from the Materials Project"}, "ground_state": {"method": "r²SCAN", "program": "dft", "energy_above_hull_meV_per_atom": 6, "magnetic_order": "ferromagnetic"}, "notes_on_the_results": {"notes": ["Its heat of solution on Rh is −1.27 eV, counted from grey Sn (space group Fd-3m), so dissolving it gives off heat. That is for the growth of the host that favours the solute most, with a chemical potential, counted from the element at 0 K, of −1.79 eV for Rh, in equilibrium with solid Y₅Rh₂ (structure by analogy) and solid Y₅Rh₃ (structure by analogy). The heat would be −0.92 eV on Y3, −0.80 eV on Y1 and −0.19 eV on Y2, in the growth that favours each. At saturation the heat on Rh is 0.87 eV, with chemical potentials, counted from the elements at 0 K, of −2.13 eV for Sn and −1.79 eV for Rh, in equilibrium with solid Y₅Rh₃ (structure by analogy) and solid Y₅Sn₃ from the Materials Project. That heat depends on how stable solid Y₅Rh₃ really is, for which only a predicted structure was used. The higher the heat at saturation, the less dissolves. r²SCAN puts grey tin about 0.1 eV too low beside the metal, which raises a heat that is counted from it.", "With the Sn on Rh, relaxing moves the nearest atoms: 6 Y by 0.20 Å outwards on average. The Sn ends 0.06 Å off the site, and as nearest neighbours has 8 Y at 3.01 to 3.45 Å. By the cell's stress and the host's bulk modulus, each atom of Sn would swell the crystal by 15.0 Å³, or 58% of a mean atom's volume. For the fixed cell's strain, 0.02 eV has been taken off its energy there. The Sn has next to no moment. It changes the crystal's net moment by +1.38 μB.", "On Y3 the Sn would change the volume by −11.7 Å³, and has 2 Rh at 2.89 Å and 2 Y at 3.21 to 3.34 Å. On Y1 it would change the volume by −17.2 Å³, and has 3 Rh at 2.91 Å and 6 Y at 3.44 Å. On Y2 it would change the volume by −10.1 Å³, and has 3 Rh at 2.85 Å and 1 Y at 3.41 Å.", "No site between the atoms was calculated. Each cell was relaxed again after the Sn had been pushed 0.3 Å off its place, so that no symmetry could hold it. That gained no more than 0.02 eV. A lower form may still have been missed. Zero-point motion and the entropy of vibrations are left out.", "The remaining notes are on the crystal's structure and ground state.", "The crystal lies 6 meV per atom above another structure of this formula, one built by analogy with a form of Pr₇Ru₃, in space group Pnma.", "DFT often gives a metal weak moments that the real one lacks, so this one's may not be real."]}, "run_times": {"this_property": ["Choice of a supercell: 3 s on 16 vCPUs (AMD EPYC).", "r²SCAN single point, 7 runs (spin-polarised): from 92 s (20 atoms, 324 k-points) to 18 min (60 atoms, 108 k-points) on 16 vCPUs (AMD EPYC), summing to 63 min.", "r²SCAN relaxation in a fixed cell, 12 runs (60 atoms, 18 k-points, spin-polarised): from 3.4 min (4 steps) to 13 min (10 steps) on 16 vCPUs (AMD EPYC), summing to 82 min.", "Together these used 39 vCPU-hours.", "Its runs, timed or not, include those on the perfect crystal, but not any shared ones behind its elements' energies and its competing phases."]}}